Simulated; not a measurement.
{"what": "The least recoil energy that knocks Y off a surface, as in sputtering and in the ion step of plasma atomic layer etching", "surface": "bare bixbyite Y₂O₃(111)", "kick": "It's given to the Y atom, along the outward normal.", "series": "Other records change the material, its ending, the modifier, its coverage, the kicked atoms or the angle.", "method": "Born–Oppenheimer molecular dynamics in plane-wave PAW DFT, with r²SCAN in VASP, a cutoff of 400 eV and no dipole correction. It has Γ alone, Gaussian smearing of 0.08 eV, whose free energy it follows, and the PAW files O and Y_sv.", "search": "The kicked atoms are given one common velocity, and the rest start still, at 0 K. Velocity Verlet moves them on VASP's forces, with no thermostat and a time step that keeps each move under about 0.1 Å. As bonds stretch, the electrons are solved again from spin-polarised starts, and a lower state is taken. A trial near the threshold then goes back to about where that state became the lower. The energy that it still gains is added to the outward motion of the kicked atoms and their ligands. A trial ends once the leading atom has turned back, or has come clear, with whatever it carries, by 2.5 Å more than the covalent radii's sum and at least 4 Å, or by 0.8 Å less once it's over the whole slab and pulled by under 0.2 eV/Å. One that does neither in 1.6 ps or 700 steps, or that nears the slab's next image, counts as not leaving. One that is clear counts as leaving if it has energy to spare. That is its kinetic energy along the normal, less the binding that remains and the numerical drift of the total energy, of which a hot molecule, or one with atoms that weren't kicked, is charged only its rise's share. The binding comes from the slab and the fragment calculated apart, each neutral and as it stands. Kicks are tried until one that takes it off and one that doesn't lie within 6%. That assumes that a stronger kick never does less, which can fail where the atom runs into others or can take them with it.", "limits": "This is one site and one direction, and counts only the first flight. What leaves is taken to be neutral, and the electrons stay in their lowest state that was found. Their total spin is free to change, which a real flight may be too quick for, and would then cost more. There are no vibrations, which would spread the threshold, and no spin–orbit coupling, which would lower it for a heavy open-shell atom. It isn't the ion energy at which sputtering begins, since an ion passes on only part of its energy, and that has to be turned outwards.", "check_against_measurements": "Three thresholds in r²SCAN were checked against electron-beam damage. A threshold's largest part is the energy to free an atom, which was checked by 24 elements' cohesive energies, without zero-point or spin–orbit terms. In r²SCAN those are a mean of 0.36 eV (6%) off, and the differences between elements 0.51 eV (25%), of which 94% have the right sign. The three thresholds meet the marks that were set beforehand, and those differences miss theirs, of 20%. Neither check has a surface of this sort, so it's unchecked.", "slab": "Y₄₈O₇₂, over 194 Å². The slab was cut from the bulk crystal, with 3 trilayers, of which the lowest is held. Its back is bare and relaxed. Its lattice is r²SCAN+rVV10's, from our DFT code. Its free atoms were relaxed in r²SCAN in VASP, to a largest force of 0.04 eV/Å.", "threshold_in_r²SCAN": {"no_threshold": "The search was stopped unfinished, for want of computing time. A kick of 24.09 eV took the Y off, as YO₂. One of 21.64 eV didn't."}, "the_kicked_atoms": {"about": "In r²SCAN, before the kick. Bonds are judged by distance, up to 1.25 times the covalent radii's sum, but none is counted between a compound's cations, and only one for an H on a non-metal. Bader's charges scatter by about 0.1 e between like atoms.", "kicked_mass_Da": 88.9, "depth_of_the_Y_under_the_highest_atom_Å": 0.82, "bonds_to_the_rest_Å": {"Y–O": [2.18, 2.21, 2.24, 2.24, 2.4]}, "Bader_charges_e": {"the_kicked_Y": 2.18, "mean_of_the_atoms_that_hold_it": {"O": -1.46}}, "the_slab's_gap_on_these_k_points_eV": 3.63}, "frozen_removal_energy": {"about": "The energy to take the kicked atoms far away with every atom frozen, theirs and the slab's, as single points on the r²SCAN structure. The slab and the free atoms are each neutral, and each the lowest that a few starting spins led to. The other methods start from r²SCAN's electronic states, and only rVV10 has long-range dispersion. Nothing relaxes, so it's more than a desorption energy.", "eV": {"r²SCAN": 18.94, "r²SCAN+rVV10": 19.21, "PBEsol": 19.15, "RPBE": 17.2, "HSE06": 18.86}, "the_methods": "agree that it costs energy", "spread_eV": 2.01, "spread_%_of_r²SCAN's": 10.6, "moments_in_r²SCAN_μB": {"free Y": 1, "the slab that is left": 3.0}}, "trials_in_r²SCAN": [{"kick_eV": 21.64, "outcome": "the Y turned back", "after_fs": 236, "steps_calculated": 118, "highest_rise_Å": 4.0, "gained_by_changes_of_spin_state_eV": 0.04, "drift_of_the_total_energy_%_of_the_kick": 1.5}, {"kick_eV": 24.09, "outcome": "YO₂ leaves", "after_fs": 186, "steps_calculated": 114, "highest_rise_Å": 4.76, "kinetic_energy_along_the_normal_eV": 0.79, "binding_that_remains_eV": 0.42, "spare_eV": 0.26, "gained_by_changes_of_spin_state_eV": 0.02, "drift_of_the_total_energy_%_of_the_kick": 1.0}, {"kick_eV": 25.41, "outcome": "YO₂ leaves", "after_fs": 158, "steps_calculated": 109, "highest_rise_Å": 4.83, "kinetic_energy_along_the_normal_eV": 1.57, "binding_that_remains_eV": 0.31, "spare_eV": 1.14, "gained_by_changes_of_spin_state_eV": 0.03, "drift_of_the_total_energy_%_of_the_kick": 0.9}, {"kick_eV": 26.81, "outcome": "YO₂ leaves", "after_fs": 147, "steps_calculated": 97, "highest_rise_Å": 5.01, "kinetic_energy_along_the_normal_eV": 2.41, "binding_that_remains_eV": 0.23, "spare_eV": 2.0, "gained_by_changes_of_spin_state_eV": 0.03, "drift_of_the_total_energy_%_of_the_kick": 1.1}], "the_slowest_flight_that_left": {"about": "In r²SCAN, after the kick of 24.09 eV. The rise, the kinetic energy and the pull are along the normal, for the centre of mass of the kicked atoms with any ligands that hung on them, less any that have broken away. Their moment is that within the PAW spheres, which hold only part of it.", "columns": ["fs", "rise_Å", "kinetic_energy_eV", "the_cell's_potential_energy_eV", "pull_back_eV_per_Å", "moment_μB"], "rows": [[7.52, 0.54, 22.99, 1.11, 3.24, 0.0], [15.3, 1.08, 20.91, 2.99, 4.61, 0.0], [22.14, 1.52, 18.49, 4.73, 6.18, 0.0], [31.04, 2.06, 14.72, 6.89, 7.82, 0.0], [39.43, 2.5, 11.02, 9.01, 8.85, 0.0], [52.3, 3.05, 6.01, 12.05, 9.05, 0.0], [67.62, 3.5, 2.9, 14.67, 3.06, 0.0], [93.5, 4.03, 0.89, 18.37, 4.22, 0.0], [155.73, 4.51, 0.18, 17.19, -0.03, 0.08]], "hardest_pull_eV_per_Å": 9.28, "at_a_rise_of_Å": 2.85, "as_YO₂_comes_clear": {"angle_from_the_normal_deg": 26, "kinetic_energy_of_its_sideways_motion_eV": 0.19, "kinetic_energy_of_its_rotation_and_vibration_eV": 1.01, "kinetic_energy_of_the_slab_eV": 3.16, "largest_move_of_an_atom_of_the_slab_Å": 1.0}}, "tests_of_the_method": {"The frozen removal energy in r²SCAN on a shifted 2×2 mesh": {"eV": 18.94, "difference_eV": 0.01, "difference_%": 0.0}}, "structure": {"about": "In Å, with atoms counted from 0.", "cell": [[14.966, 0.0, 0.0], [-7.483, 12.961, 0.0], [0.0, 0.0, 22.0]], "symbols": ["O", "O", "O", "O", "O", "O", "O", "O", "O", "O", "O", "O", "Y", "Y", "Y", "Y", "Y", "Y", "Y", "Y", "Y", "Y", "Y", "Y", "Y", "Y", "Y", "Y", "O", "O", "O", "O", "O", "O", "O", "O", "O", "O", "O", "O", "O", "O", "O", "O", "O", "O", "O", "O", "O", "O", "O", "O", "Y", "Y", "Y", "Y", "Y", "Y", "Y", "Y", "Y", "Y", "Y", "Y", "Y", "Y", "Y", "Y", "O", "O", "O", "O", "O", "O", "O", "O", "O", "O", "O", "O", "O", "O", "O", "O", "O", "O", "O", "O", "O", "O", "O", "O", "Y", "Y", "Y", "Y", "Y", "Y", "Y", "Y", "Y", "Y", "Y", "Y", "Y", "Y", "Y", "Y", "O", "O", "O", "O", "O", "O", "O", "O", "O", "O", "O", "O"], "positions": [[1.81, 9.658, 2.001], [-0.028, 6.558, 2.0], [-1.793, 9.699, 2.0], [3.585, 6.307, 2.317], [-3.818, 6.697, 2.316], [0.222, 12.912, 2.317], [2.027, 3.454, 2.459], [9.456, 9.473, 2.458], [10.955, 0.029, 2.457], [7.666, 6.412, 2.45], [9.199, 3.11, 2.449], [5.573, 3.434, 2.451], [3.394, 8.45, 2.894], [7.278, 2.026, 2.811], [-1.866, 5.791, 2.893], [5.596, 5.64, 2.811], [9.565, 5.29, 2.811], [-1.538, 11.675, 2.894], [7.582, 8.562, 3.041], [-0.003, 8.638, 2.75], [3.754, 2.286, 3.041], [11.103, 2.109, 3.04], [-3.504, 8.785, 3.039], [0.318, 2.337, 3.259], [1.874, 11.597, 3.039], [-5.621, 11.512, 3.259], [5.294, 12.068, 3.259], [1.62, 5.534, 3.039], [7.161, 10.858, 3.368], [13.301, 1.325, 3.368], [1.976, 0.774, 3.368], [5.379, 0.816, 3.641], [5.496, 7.889, 3.642], [11.563, 4.25, 3.64], [-3.515, 11.072, 3.805], [3.86, 10.464, 3.806], [-0.355, 4.382, 3.806], [-1.696, 7.598, 4.076], [-0.058, 10.624, 4.076], [1.743, 7.694, 4.076], [9.205, 5.402, 4.982], [7.555, 2.283, 4.982], [5.68, 5.271, 4.982], [10.995, 1.901, 5.219], [3.628, 2.483, 5.219], [7.816, 8.572, 5.22], [2.033, 12.133, 5.368], [2.005, 5.128, 5.368], [-4.048, 8.655, 5.368], [0.29, 2.111, 5.441], [-5.803, 11.648, 5.441], [5.503, 12.157, 5.441], [11.012, 4.162, 5.814], [7.169, 10.668, 5.843], [5.578, 1.338, 5.815], [13.134, 1.413, 5.843], [2.136, 0.875, 5.843], [5.85, 7.456, 5.815], [-0.001, 4.318, 6.032], [7.48, 4.319, 6.026], [3.738, 10.801, 6.032], [-3.746, 10.798, 6.032], [3.949, 4.475, 6.235], [0.305, 10.927, 6.207], [9.38, 7.298, 6.235], [1.824, 7.228, 6.207], [-2.139, 7.761, 6.206], [9.11, 1.183, 6.235], [-0.294, 6.528, 6.617], [-1.686, 9.946, 6.617], [1.97, 9.443, 6.617], [5.44, 9.464, 6.689], [-2.011, 3.513, 6.689], [-3.439, 12.941, 6.688], [3.96, 6.739, 6.828], [11.336, 6.156, 6.827], [7.143, 0.06, 6.828], [5.756, 3.234, 7.074], [7.403, 6.354, 7.074], [9.281, 3.368, 7.073], [1.692, 1.044, 7.973], [7.538, 10.968, 7.973], [13.211, 0.944, 7.973], [-3.971, 10.529, 8.257], [3.617, 11.131, 8.258], [0.344, 4.258, 8.258], [9.579, 7.82, 8.407], [9.463, 0.75, 8.407], [3.398, 4.386, 8.407], [0.315, 10.74, 8.702], [1.658, 7.312, 8.703], [-1.983, 7.864, 8.703], [-3.983, 12.813, 9.023], [-0.324, 6.303, 8.803], [5.602, 9.999, 9.023], [-1.866, 10.084, 8.802], [2.18, 9.529, 8.802], [-1.628, 3.105, 9.023], [7.379, 0.074, 9.008], [7.48, 12.959, 9.303], [11.206, 6.353, 9.008], [3.855, 6.528, 9.008], [11.564, 0.189, 9.164], [7.682, 6.608, 9.246], [1.861, 2.847, 9.164], [9.362, 2.999, 9.245], [5.396, 3.349, 9.246], [9.015, 9.92, 9.164], [7.294, 2.223, 9.613], [5.758, 5.527, 9.613], [9.388, 5.205, 9.612], [-2.036, 5.184, 9.605], [-1.978, 12.127, 9.605], [4.005, 8.606, 9.605], [11.372, 2.33, 9.75], [3.811, 1.942, 9.75], [7.256, 8.684, 9.75], [5.668, 11.942, 10.061], [0.021, 2.076, 10.06], [-5.698, 11.899, 10.061]], "held_atoms": [0, 1, 2, 3, 4, 5, 6, 7, 8, 9, 10, 11, 12, 13, 14, 15, 16, 17, 18, 19, 20, 21, 22, 23, 24, 25, 26, 27, 28, 29, 30, 31, 32, 33, 34, 35, 36, 37, 38, 39], "kicked_atoms": [103], "direction_of_the_kick": [0, 0, 1], "moves_of_over_0.2_Å_by_the_end_of_the_trial_at_24.09_eV": {"Y 52": [-0.07, 0.06, 0.23], "Y 53": [0.08, -0.08, 0.21], "Y 59": [0.03, -0.01, 0.23], "Y 62": [0.06, 0.0, 0.31], "Y 64": [-0.08, -0.04, 0.33], "Y 67": [0.01, 0.09, 0.18], "O 74": [0.04, -0.04, 0.21], "O 75": [-0.08, 0.1, 0.26], "O 77": [0.08, 0.05, 0.36], "O 81": [0.07, -0.14, 0.3], "O 86": [0.03, 0.16, 0.74], "O 88": [0.24, 0.12, 0.46], "O 91": [0.15, 0.07, 0.43], "Y 94": [-0.16, 0.24, -0.13], "Y 100": [-0.05, 0.06, 0.74], "Y 101": [-0.29, 0.18, 0.18], "Y 103": [-0.11, -0.49, 4.76], "Y 105": [0.09, -0.01, 0.42], "Y 106": [-0.01, -0.25, 0.32], "Y 107": [0.32, 0.06, 0.34], "O 108": [-0.07, -0.08, 0.46], "O 109": [0.11, 0.34, 5.0], "O 110": [0.55, -0.16, -0.82], "O 111": [0.1, -0.03, 0.27], "O 114": [0.14, -0.01, 0.24], "O 115": [-0.07, -0.1, 0.18], "O 116": [0.19, -2.27, 6.2], "O 119": [0.14, 0.16, 0.09]}}, "run_times": ["r²SCAN relaxation in VASP (120 atoms): 1,706 s on 32 vCPUs (AMD EPYC).", "single point in VASP (r²SCAN), 7 runs (117 to 120 atoms): 182 to 7,116 s each on 32 vCPUs (AMD EPYC, Intel Xeon).", "single points of a free atom or molecule in VASP, in several spin states (r²SCAN), 4 runs (1 to 3 atoms): 179 to 460 s each on 16 vCPUs (AMD EPYC, Intel Xeon).", "a leg of a r²SCAN trajectory in VASP, 35 runs (120 atoms): 780 to 11,640 s each on 32 vCPUs (AMD EPYC, Intel Xeon).", "single points in VASP (r²SCAN, r²SCAN+rVV10, PBEsol, RPBE), 2 runs (119 to 120 atoms): 375 to 1,691 s each on 32 vCPUs (AMD EPYC).", "single points of a free atom or molecule in VASP, in several spin states (r²SCAN, r²SCAN+rVV10, PBEsol, RPBE) (1 atoms): 525 s on 16 vCPUs (AMD EPYC).", "r²SCAN single point in VASP, with Bader's charges by critic2 (120 atoms): 306 s on 32 vCPUs (Intel Xeon).", "single points in VASP (r²SCAN, HSE06), 2 runs (119 to 120 atoms): 1,606 to 6,100 s each on 32 vCPUs (AMD EPYC, Intel Xeon).", "single points of a free atom or molecule in VASP, in several spin states (r²SCAN, HSE06) (1 atoms): 472 s on 16 vCPUs (AMD EPYC)."]}